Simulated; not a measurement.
{"formula": "Sc5Cu", "space_group": "C2/m", "property": "electric field gradients and quadrupole couplings", "method": {"name": "r²SCAN", "program": "dft", "known_error": "In our tests on 74 crystals, none a known magnet or with a U, 83 quadrupole couplings lay typically 10% from the measured ones, but small ones can be far off, and in four salts with nearly degenerate d orbitals Fe's Mössbauer splittings were mostly 1.6 to 3 times too large."}, "notes": ["The gradients are for atoms at rest. Vzz is the tensor's principal value of largest size. A coupling is the size of eQVzz/h, for the isotope's tabulated quadrupole moment Q (Stone, IAEA, INDC(NDS)-0833, 2021). A site's number counts its element's sites in the structure's order.", "The gradients are those of the magnetic state, whose order, uneven filling of the orbitals or slight distortion can give a site a gradient or an asymmetry that the structure's symmetry forbids. Where it makes a site's atoms differ, the largest is given. An NQR line leaves out the hyperfine field of that order, which would split it.", "The remaining notes are on the crystal's structure and ground state.", "r²SCAN can give a metal moments that are too large, or that the real one lacks, and can choose the wrong order."], "caution": "Some of these results are doubtful; see the notes after them.", "values": {"sites": {"Sc1": {"Vzz_1e21_V_per_m2": 1.54, "asymmetry": 0.13, "isotope": "45Sc", "quadrupole_coupling_size_MHz": 8.18, "highest_NQR_line_MHz": 1.75}, "Sc2": {"Vzz_1e21_V_per_m2": -1.2, "asymmetry": 0.82, "isotope": "45Sc", "quadrupole_coupling_size_MHz": 6.36, "highest_NQR_line_MHz": 1.26}, "Sc3": {"Vzz_1e21_V_per_m2": 3.65, "asymmetry": 0.21, "isotope": "45Sc", "quadrupole_coupling_size_MHz": 19.4, "highest_NQR_line_MHz": 4.14}, "Cu": {"Vzz_1e21_V_per_m2": -1.57, "asymmetry": 0.75, "Vzz_axis": "at 90° to its shortest bond (to Sc)", "isotope": "63Cu", "quadrupole_coupling_size_MHz": 8.37, "highest_NQR_line_MHz": 4.56}}}, "structure": {"cell": {"a": 11.122, "b": 3.338, "c": 7.865, "beta": 113.08}, "sites": [["Sc", "2a", 0, 0, 0], ["Sc", "4i", 0.3288, 0, 0.2049], ["Sc", "4i", 0.3625, 0, 0.6331], ["Cu", "2c", 0, 0, 0.5]], "relaxed_in": "r²SCAN", "starting_structure": "a calculated one from the Alexandria database"}, "ground_state": {"method": "r²SCAN", "program": "dft", "energy_above_hull_meV_per_atom": 75, "magnetic_order": "ferromagnetic"}, "notes_on_the_results": {"notes": ["By Löwdin's projections, Cu's d orbitals hold 9.68 electrons, and dxy + dx²−y² − (dxz + dyz)/2 − dz² is 0.00, with z along the axis of Vzz. These counts move charge from anions to cations, so they compare only between sites with like neighbours, and to about 0.03 electron. A positive imbalance makes Vzz more positive, but uneven p orbitals, which aren't counted, often outweigh it.", "At Sc1, Sc2 and Sc3, a coarser mesh of k-points may change the gradient by up to a quarter, or by 0.04 × 10²¹ V/m² where it is small.", "Where the asymmetry is near 1, Vzz's sign and axis say little."]}, "run_times": {"this_property": ["r²SCAN single point with electric field gradients, 2 runs (6 atoms, spin-polarised): 82 s (1,458 k-points) and 2.5 min (3,159 k-points) on 16 vCPUs (AMD EPYC).", "r²SCAN single point (6 atoms, 900 k-points, spin-polarised): 67 s on 16 vCPUs (AMD EPYC).", "Together these used 79 vCPU-minutes."]}}